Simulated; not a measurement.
{"formula": "Ba2SiO4", "space_group": "Pnma", "property": "electric field gradients and quadrupole couplings", "method": {"name": "r²SCAN", "program": "dft", "known_error": "In our tests on 74 crystals, 83 quadrupole couplings of various elements lay typically 10% from the measured ones, and within 25% four times in five, though small ones can be far off."}, "notes": ["The gradients are for atoms at rest. Vzz is the tensor's principal value of largest size. A coupling is the size of eQVzz/h, for the isotope's tabulated quadrupole moment Q (Stone, IAEA, INDC(NDS)-0833, 2021). A site's number counts its element's sites in the structure's order.", "The remaining notes are on the crystal's structure and ground state.", "A crystal with this formula and space group has been made, but this one began from another, predicted structure, and needn't have the same arrangement of atoms.", "The gap in r²SCAN is typically 20 to 30% too narrow, by our tests."], "caution": "Some of these results are doubtful; see the notes after them.", "values": {"sites": {"Ba1": {"Vzz_1e21_V_per_m2": 25.4, "asymmetry": 0.88, "isotope": "137Ba", "quadrupole_coupling_size_MHz": 145, "highest_NQR_line_MHz": 81.3}, "Ba2": {"Vzz_1e21_V_per_m2": 16.3, "asymmetry": 0.3, "isotope": "137Ba", "quadrupole_coupling_size_MHz": 92.8, "highest_NQR_line_MHz": 47.1}, "Si": {"Vzz_1e21_V_per_m2": -1.05, "asymmetry": 0.84}, "O1": {"Vzz_1e21_V_per_m2": 4.61, "asymmetry": 0.06, "Vzz_axis": "towards a neighbouring Si", "isotope": "17O", "quadrupole_coupling_size_MHz": 2.85, "highest_NQR_line_MHz": 0.855}, "O2": {"Vzz_1e21_V_per_m2": 4.1, "asymmetry": 0.19, "Vzz_axis": "towards a neighbouring Si", "isotope": "17O", "quadrupole_coupling_size_MHz": 2.54, "highest_NQR_line_MHz": 0.756}, "O3": {"Vzz_1e21_V_per_m2": 3.74, "asymmetry": 0.22, "Vzz_axis": "towards a neighbouring Si", "isotope": "17O", "quadrupole_coupling_size_MHz": 2.32, "highest_NQR_line_MHz": 0.688}}}, "structure": {"cell": {"a": 12.387, "b": 7.808, "c": 5.415}, "sites": [["Ba", "4a", 0, 0, 0], ["Ba", "4c", 0.2145, 0.25, 0.4833], ["Si", "4c", 0.3985, 0.25, 0.9365], ["O", "4c", 0.022, 0.25, 0.6811], ["O", "4c", 0.4059, 0.25, 0.2378], ["O", "8d", 0.1639, 0.5799, 0.3259]], "relaxed_in": "r²SCAN", "starting_structure": "a guess, made by putting other elements into a known structure and scaling its cell"}, "ground_state": {"method": "r²SCAN", "program": "dft", "energy_above_hull_meV_per_atom": 104, "magnetic_order": "none"}, "notes_on_the_results": {"notes": ["By Löwdin's projections, O1's p orbital along the axis of Vzz holds 1.63 electrons, and the two across it 1.74 each on average; O2's p orbital along the axis of Vzz holds 1.63 electrons, and the two across it 1.74 each on average; O3's p orbital along the axis of Vzz holds 1.64 electrons, and the two across it 1.74 each on average. These counts move charge from anions to cations, so they compare only between sites with like neighbours, and to about 0.03 electron. In our tests an imbalance of under 0.2 electron followed the gradient poorly.", "Where the asymmetry is near 1, Vzz's sign and axis say little.", "The remaining notes are on the crystal's structure and ground state.", "The crystal lies 104 meV per atom above another structure of this formula, one from the Materials Project in space group Pnma too but with its atoms arranged differently."]}, "run_times": {"this_property": ["r²SCAN single point with electric field gradients (28 atoms, 105 k-points): 12 s on 16 vCPUs (AMD EPYC).", "r²SCAN single point (28 atoms, 105 k-points): 17 s on 16 vCPUs (AMD EPYC).", "Together these used 7.7 vCPU-minutes."]}}